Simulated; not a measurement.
{"film": "amorphous In–Ga–Zn oxide (In:Ga:Zn = 2:1:3)", "defect": "one added H", "method": "Plane-wave PAW DFT in VASP 6.6.1, with the potentials In_d, Ga_d_GW, Zn, O and H, at 450 eV, in a periodic amorphous cell of about 72 metal atoms, made self-consistent at the one k-point (¼, ¼, ¼). Each run begins with a rough one in PBEsol, which in a charged cell gives a BRMIX warning, as it starts from neutral atoms. Every run is a single point at a structure that r²SCAN relaxed in our DFT code, in a cell that a learned potential had quenched. A defect's structure is a minimum from a search about one site. It needn't be the lowest there, nor its charge the stable one. The cell has one defect for about 100 O, and a uniform background cancels any charge. Its O are matched to the perfect film's by the least movement, which also names any vacant site, and a distance from the defect is from the nearest of that site and its H. r²SCAN and LAK are meta-GGAs, and HSE06 is a screened hybrid. A quadrupole coupling, as NMR sees it, is C_Q = eQV_zz/h, where V_zz is the largest principal value in size of the electric field gradient at the nucleus, with the atoms at rest and no spin. η is that tensor's asymmetry, from 0 to 1, and near 1 the sign of C_Q means little. Q is 2.85783 for ²H, −25.58 for ¹⁷O, 772 for ¹¹⁵In, 107 for ⁷¹Ga and 122 for ⁶⁷Zn, in mb (Pyykkö, Mol. Phys. 116, 1328, 2018), the last good to 8%. The cores are frozen, so their polarisation is left out. The atoms described are any H, any hydroxyl's O, the nearest metal to any H on metal and, where electrons are trapped, the nearby metal or pair of metals whose spheres gain most s electrons in r²SCAN. Beside an H, those must also match the metals that hold the electrons in our DFT code. If that leaves no O or no metal, the most changed one is added, which is that within 4 Å whose 1s level the defect moves most, up or down. In, Ga and Zn count as bonded to O within 2.65, 2.35 and 2.5 Å, and to H within 2.45, 2.2 and 2.25, and H to O within 1.3.", "film's_making": "The film is modelled by 7 cubic, periodic and stoichiometric cells of 162 atoms, with no surface and no hydrogen of their own. A learned potential cooled each from a melt, at 10 K/ps from 1,900 to 700 K, at no pressure. 3 more of this film's cells were dropped for beginning to crystallise. r²SCAN relaxed the cells to zero pressure, though a cube keeps a shear stress of about 1 GPa, and aged them: it put a vacancy (neutral, and +2) or a proton at each O, or a hydride beside each metal atom, relaxed, undid that and relaxed again, and kept any form that was over 0.04 eV lower with no O–O or metal–metal bond. A wider search can still find lower ones. A sputtered or ALD film isn't made so, and its structure may differ.", "known_errors": "Against PySCF's r²SCAN with all electrons in 11 small molecules, the gradients at In, Ga and Zn were on average 10 to 12% too small with the usual potentials, and 2 to 4% with semicore ones, which free the next s and p shells. With either they were about 4% too small at O, and 3% too large at H. In four cells of amorphous InGaZnO₄, semicore potentials raised In's by 10%, Ga's by 9% and Zn's by 4%. No value here is corrected for that. In five defects' cells with the usual potentials, a cutoff of 600 eV or four k-points moved an element's in r²SCAN by under 1% on average. No larger cell was tried, and no second code has repeated a film.", "lab_check": "Against seven measured couplings of Zn, Ga and O in crystalline oxides and hydroxides, r²SCAN's median miss was 20%, which misses our bar of 15%, LAK's 20% and HSE06's 18%. r²SCAN's were 20 to 26% too small at three Ga, 43% at the one Zn, and up to 17% too large at three O. With semicore potentials, which we tried afterwards, its median miss was 18%. We found none at In or H, or in a film.", "series": "Quadrupole couplings: added H atoms in amorphous In–Ga–Zn oxide (In:Ga:Zn = 2:1:3)", "cell": {"name": "cell 2, site 126", "atoms_with_no_defect": "In24 Ga12 Zn36 O90", "side_Å": 12.63, "film's_density_g/cm³": 6.06}, "charge": "−1", "hydrogen_is": "H on metal", "atoms_within_4_Å_of_the_defect_or_described_below,_by_their_numbers_in_this_cell,_xyz_in_Å": "H 162: 0.00 0.00 0.00; Ga 31: -0.76 1.39 -0.01; Ga 26: 1.58 -1.15 0.19; O 87: 2.15 0.56 0.96; O 100: 0.66 -1.08 2.23; O 114: -2.45 0.83 -0.33; Zn 47: 0.99 0.82 -2.29; O 139: 1.90 -0.77 -1.68; O 105: 0.38 -2.57 -0.52; O 121: -0.25 2.19 -1.61; O 134: -0.67 2.46 1.49; Zn 38: 1.37 0.72 2.72; O 74: -1.03 -0.43 -2.93; In 8: -1.14 -3.04 0.75; O 126: -2.25 -1.70 1.80; Zn 69: 2.60 2.18 0.03; Zn 61: -0.85 -2.43 -2.35; Zn 36: -0.95 -1.03 3.23; O 77: -2.35 -2.46 -1.14; In 11: -3.03 -0.34 -2.01; In 19: -3.41 0.10 1.41; O 88: 2.89 1.59 -1.78; O 149: 2.69 -2.51 0.90", "about_this_form": ["This form came from a search for H on metal, which usually isn't the lowest at this charge: in r²SCAN a hydroxyl beside a metal–metal bond is often lower."], "nuclei": [{"nucleus": "²H of atom 162", "is": "an H on metal", "neighbours_(and_how_many_O_each_metal_has)": "Ga at 1.58 Å (3 O), Ga at 1.97 Å (5 O); nearest O at 2.42 and 2.56 Å", "C_Q_MHz": {"r²SCAN": 0.091, "LAK": 0.095, "HSE06": 0.093}, "η": {"r²SCAN": 0.04, "LAK": 0.04, "HSE06": 0.04}}, {"nucleus": "¹⁷O of atom 87", "is": "the most changed O within 4 Å", "neighbours_(and_how_many_O_each_metal_has)": "Zn at 1.92 Å (4 O), Zn at 1.94 Å (4 O), Ga at 1.95 Å (5 O), Zn at 2.05 Å (5 O)", "from_the_defect_Å": 2.42, "in_the_perfect_film": "Ga at 1.93 Å (4 O), Zn at 1.97 Å (4 O), Ga at 2.01 Å (5 O), Zn at 2.19 Å (5 O)", "moved_from_there_Å": 1.05, "in_the_perfect_film_in_r²SCAN": {"C_Q_MHz": 3.5, "η": 0.22}, "C_Q_MHz": {"r²SCAN": -2.61, "LAK": -2.54, "HSE06": -2.67}, "η": {"r²SCAN": 0.93, "LAK": 0.93, "HSE06": 0.91}}, {"nucleus": "⁷¹Ga of atom 31", "is": "the nearest metal to an H on metal", "neighbours": "O at 1.81, 1.84 and 1.87 Å; H at 1.58 Å; nearest metal Zn at 2.93 Å", "from_the_defect_Å": 1.58, "in_the_perfect_film": "O at 1.79, 1.82, 1.86 and 1.93 Å; nearest metal Zn at 2.95 Å", "moved_from_there_Å": 0.28, "in_the_perfect_film_in_r²SCAN": {"C_Q_MHz": 18.3, "η": 0.67}, "C_Q_MHz": {"r²SCAN": 8.6, "LAK": 8.5, "HSE06": 8.6}, "η": {"r²SCAN": 0.56, "LAK": 0.55, "HSE06": 0.55}}], "other_atoms_within_4_Å": {"columns": "the atom (and its neighbours), its distance from the defect in Å, C_Q in MHz in the perfect film in r²SCAN, the same here in r²SCAN, LAK and HSE06, and η here in r²SCAN", "rows": ["Ga 26 (5 O and 1 H, was 5 O) 1.97 -16.7 19.1 19.3 19.7 0.26", "O 100 (InGaZn2) 2.56 -3.01 -3.09 -2.99 -3.13 0.21", "O 114 (In2Ga) 2.61 4.87 4.75 4.42 5.02 0.47", "Zn 47 (5 O) 2.63 -22.2 -22.8 -23.4 -23.7 0.29", "O 139 (Ga2Zn2, was GaZn2) 2.65 4.65 3.42 3.31 3.48 0.63", "O 105 (In2GaZn) 2.65 2.61 2.21 2.07 2.38 0.38", "O 121 (GaZn3) 2.73 2.38 2.32 2.19 2.42 0.67", "O 134 (Ga2Zn) 2.95 4.40 4.28 3.99 4.46 0.64", "Zn 38 (4 O, was 5 O) 3.13 16.5 47.5 48.6 47.8 0.43", "O 74 (InGaZn2) 3.14 -4.40 4.25 4.09 4.38 0.93", "In 8 (5 O) 3.34 258 231 231 242 0.74", "O 126 (In2Zn2) 3.35 -3.21 -3.38 -3.18 -3.61 0.46", "Zn 69 (4 O) 3.39 -11.4 16.0 16.2 16.1 0.20", "Zn 61 (5 O) 3.49 14.6 -14.8 -15.1 -15.5 0.99", "Zn 36 (4 O) 3.52 -21.7 -22.9 -23.3 -23.9 0.73", "O 77 (In3Zn) 3.59 4.55 4.14 3.85 4.38 0.69", "In 11 (6 O) 3.65 131 -127 -127 -132 0.79", "In 19 (5 O, was 6 O) 3.70 211 262 260 276 0.53", "O 88 (GaZn3) 3.75 -2.60 -2.45 -2.39 -2.54 0.76", "O 149 (InGaZn) 3.79 5.21 4.77 4.50 4.98 0.37"]}, "run_times": ["r²SCAN ground state, with core levels and field gradients, in VASP, 2 runs (162 to 163 atoms): 801 to 1,687 s each on 16 vCPUs (Intel Xeon).", "LAK ground state, with core levels and field gradients, in VASP (163 atoms): 1,023 s on 16 vCPUs (Intel Xeon).", "HSE06 ground state, with core levels and field gradients, in VASP (163 atoms): 3,002 s on 16 vCPUs (AMD EPYC)."]}